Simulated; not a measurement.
{"property": "core-level binding energies and their shifts (XPS)", "surface": "bare Si₀.₅Ge₀.₅(100), with buckled dimers (p(2×2))", "species": "SiMe2(NMe2)2 (bis(dimethylamino)dimethylsilane), after a reaction on the surface. It is split into C4H12NSi (bonded to the surface's Ge and Si) and C2H6N (bonded to the surface's Si). Within the adsorbate 1 Si–N bond opened.", "structure_from": "r²SCAN+rVV10 in our DFT code relaxed it, after a search with a learned potential. That search was for the whole adsorbate and met this product on the way, so other products may lie lower, and the barrier to it wasn't calculated. In that functional it lies at -2.73 eV from the clean slab and the free adsorbate.", "series": ["Core levels of the products of the adsorption of SiMe2(NMe2)2 on Si₀.₅Ge₀.₅(100), changing how the surface is ended"], "slab": "The slab was cut from the bulk crystal, with 7 atomic layers and an H-capped back. The lowest 2 layers and their H are held. Here its cell has 29 Si, 28 Ge, 34 H, 6 C and 2 N in all, on 1.22 nm², which makes 0.82 of the added species per nm². The alloy is one random arrangement, with each layer half Ge and every dimer Si–Ge, whereas Ge gathers at a real face.", "definition": "A binding energy is the energy that takes one electron out of that atom's core shell, with the other electrons relaxed and the nuclei held, as in the main line of an X-ray photoelectron spectrum (XPS). It counts from the clean face's vacuum level, with the substrate's own lines held where they are on the clean face, as spectra are aligned in practice. A measured spectrum counts from the sample's Fermi level, and so lies several eV lower, so it's the distances between the lines here, the substrate's included, that compare with one. A shift is this line less the other, so that a positive one is a higher binding energy. Its initial-state part is the change in the depth of the shell's Kohn–Sham level without a hole, and its final-state part is the rest, which is negative where the hole is better screened. Satellites, multiplets and vibrations are left out.", "method": "Plane-wave PAW DFT in VASP 6.6.1, in r²SCAN, HSE06 and PBEsol, all on that one structure, with a cutoff of 450 eV, real-space projectors, Gaussian smearing of 0.05 eV, a shifted 2×2 mesh, and the Coulomb kernel cut off across the vacuum. The PAW files are Si_GW, Ge_d, H, C and N_GW. Each energy is the difference of two self-consistent total energies, with and without the hole (ΔSCF). The hole is spherical and has no spin, and the rest of the core is frozen. The runs have no spin. The electron leaves the slab. Our own classical correction turns the thin slab, with a hole in every cell, into a thick solid with one hole. It treats the hole as a charge in a layered dielectric (after Komsa and Pasquarello, Phys. Rev. Lett. 110, 095505, 2013), whose permittivity is the slab's own answer to a field in r²SCAN. With a hole the bands' fillings are held, with few or no empty bands, so VASP's warnings of too few bands and of their order are expected. The energy is minimised until a step gains under 3 meV, or for at most 16 steps (twice, if those still gain over 30), in PBEsol from the ground state's orbitals, and then in each other functional from the last one's. That aims at the state which grows out of the ground state, though where the hole pulls an empty level down, electrons can drift into it. Ge's 3d shell is in the valence, so a hole in its 3p shell stands in for one in 3d. HSE06 took one point of that mesh, plus r²SCAN's change from there to the whole mesh. Charges are Bader's, from critic2, and count the hole's own. They're only a rough guide to a shift, since a hole makes its atom's basin swell, and the border between two atoms of one element moves easily. So a species' gain of Bader electrons overstates what the hole draws from the slab, most of all where its atom is bonded to the surface. A bond here is a distance within about 0.4 Å of the sum of two covalent radii. For H that is 0.3 Å, so a line's fragment may be named without an H that bridges to the surface.", "scale": "The calculation gives only differences, so each functional is made to match one measured line of each element, which no shift depends on: Si 2p3/2 at 107.1 eV in SiH4 gas (our estimate from the 107.3 eV that Ozaki et al., 2016 give for Si 2p, which we take for the doublet's centre); N 1s at 405.52 eV in NH3 gas (as given by Jana and Herbert, 2023); C 1s at 290.84 eV in CH4 gas (as given by Wang and Chong, 2025); Ge 3d5/2 at 36.85 eV in GeH4 gas (our estimate from the unresolved doublet's 36.9 eV in Perry and Jolly, 1973, on a later calibration).", "known_errors": "Our lab check was on bare and ended faces of Si, Ge, diamond and SiC, small organic molecules on Si and Ge, and bare III–V faces. r²SCAN missed 31 measured shifts between two lines of one element in one sample by 0.12 eV on average, or 25% of their mean size (HSE06 by 0.12 eV and PBEsol by 0.14 eV), and by 0.6 at most, and had the right sign in 24 of the 25 of 0.2 eV or more. It missed 6 distances between lines of unlike elements by 0.17 eV on average, or 0.06% (HSE06 by 0.16 eV and PBEsol by 0.24 eV), and by 0.3 at most. In a change of those from one species or surface to another it missed by 0.23 eV, or 25% of the changes' mean size. That met our own marks. It had no case like this one, with such a species on this sort of substrate, so these values' errors may be larger. On the molecules by which we chose the PAW files, r²SCAN's shifts differed on average from those of all-electron PySCF, whose whole core relaxes, by 0.18 eV for Si (7%; 6 molecules; 0.11 eV in the final-state part alone), 0.04 eV for N (1%; 8 molecules; 0.02 eV in the final-state part alone), 0.05 eV for C (1%; 10 molecules; 0.03 eV in the final-state part alone) and 0.04 eV for Ge (1%; 5 molecules; 0.10 eV in the final-state part alone). In tests on a few insulators and semiconductors, a line moved by 0.03 eV on average and 0.16 at most with the holes twice as far apart, at the same coverage (21 holes, in PBEsol); by 0.03 eV on average and 0.10 at most with a thicker slab (9 holes, in PBEsol); by 0.01 eV on average and 0.08 at most with a finer k-mesh (15 holes, in PBEsol); by 0.03 eV on average and 0.13 at most with a cutoff of 600 eV and exact projectors (9 holes, in r²SCAN). Between our thin slabs of one compound, the distance of the substrate's own lines from each other varies by up to about 0.4 eV (0.7 in SrTiO₃). No shift of a surface species from a free molecule was checked against measurements, and such a one also has the error of the face's vacuum level. The lines are for this coverage, and include the field of the species in the other cells. In three PBEsol tests outside metals, a quarter of the coverage moved a line by 0.14 to 0.37 eV, or 14 to 27% of the species' change to the vacuum level. A line also depends on its structure: bonds 0.02 Å shorter moved one molecule's Hf 4f by 0.22 eV.", "substrate": {"about": "Its own lines are of a hole on one atom near the clean slab's middle, which is only 4 Å under its outermost atoms, moved by their initial-state shifts to the mean of that element's atoms there.", "binding_energy_eV": {"Si 2p3/2": {"r²SCAN": 104.21, "HSE06": 104.23, "PBEsol": 104.29}, "Ge 3d5/2": {"r²SCAN": 33.92, "HSE06": 33.94, "PBEsol": 33.93}}, "standard_deviation_of_those_atoms'_levels_in_r²SCAN_eV": {"Si": 0.13, "Ge": 0.08}, "electronic_permittivity_in_the_slab's_middle_in_r²SCAN": 13.1, "change_of_the_vacuum_level_from_the_clean_face's_in_r²SCAN_eV": -1.3}, "lines": [{"line": "Si 2p3/2", "atom": "Si1", "which_is": "Si in C4H12NSi, bonded to 2 C and N, and to Ge of the surface", "atoms_like_it_with_itself": 1, "bond_lengths_ang": {"C": [1.86, 1.87], "N": [1.94], "surface Ge": [2.42]}, "height_over_the_clean_face's_outermost_heavy_atom_ang": 1.5, "binding_energy_eV": {"r²SCAN": 106.07, "HSE06": 106.09, "PBEsol": 105.97}, "shifts": [{"from": "the substrate's own line", "eV": {"r²SCAN": 1.86, "HSE06": 1.87, "PBEsol": 1.68}, "initial-state_part_in_r²SCAN_eV": 1.04, "final-state_part_in_r²SCAN_eV": 0.82}, {"from": "free SiMe2(NMe2)2's Si bonded to 2 N and 2 C", "eV": {"r²SCAN": 0.13, "HSE06": 0.12, "PBEsol": 0.06}, "initial-state_part_in_r²SCAN_eV": 2.42, "final-state_part_in_r²SCAN_eV": -2.29}], "in_r²SCAN": {"bader_charge_without_and_with_the_hole_e": [2.13, 1.28], "species'_gain_of_bader_electrons_with_the_hole": 0.71, "correction_for_the_hole's_images_already_included_eV": 2.62}}, {"line": "N 1s", "atom": "N2", "which_is": "N in C4H12NSi, bonded to 2 C and Si, and to Si of the surface", "atoms_like_it_with_itself": 1, "bond_lengths_ang": {"C": [1.49, 1.49], "Si": [1.94], "surface Si": [1.96]}, "height_over_the_clean_face's_outermost_heavy_atom_ang": 1.1, "binding_energy_eV": {"r²SCAN": 405.15, "HSE06": 405.19, "PBEsol": 405.15}, "shifts": [{"from": "free SiMe2(NMe2)2's N bonded to 2 C and Si", "eV": {"r²SCAN": 1.5, "HSE06": 1.51, "PBEsol": 1.34}, "initial-state_part_in_r²SCAN_eV": 3.81, "final-state_part_in_r²SCAN_eV": -2.31}], "in_r²SCAN": {"bader_charge_without_and_with_the_hole_e": [-1.57, -1.37], "species'_gain_of_bader_electrons_with_the_hole": 0.33, "correction_for_the_hole's_images_already_included_eV": 2.59}}, {"line": "C 1s", "atom": "C3", "which_is": "C in C4H12NSi, bonded to 3 H and N", "atoms_like_it_with_itself": 2, "bond_lengths_ang": {"H": [1.09, 1.09, 1.09], "N": [1.49]}, "height_over_the_clean_face's_outermost_heavy_atom_ang": 0.9, "binding_energy_eV": {"r²SCAN": 290.96, "HSE06": 290.95, "PBEsol": 290.8}, "shifts": [{"from": "free SiMe2(NMe2)2's C bonded to 3 H and N", "eV": {"r²SCAN": -0.07, "HSE06": -0.1, "PBEsol": -0.22}, "initial-state_part_in_r²SCAN_eV": 1.95, "final-state_part_in_r²SCAN_eV": -2.02}], "in_r²SCAN": {"bader_charge_without_and_with_the_hole_e": [0.25, -0.84], "species'_gain_of_bader_electrons_with_the_hole": 0.23, "range_of_the_like_atoms'_initial-state_shifts_from_this_one_eV": [0.0, 0.07], "correction_for_the_hole's_images_already_included_eV": 2.56}}, {"line": "N 1s", "atom": "N4", "which_is": "N in C2H6N, bonded to 2 C, and to Si of the surface", "atoms_like_it_with_itself": 1, "bond_lengths_ang": {"C": [1.45, 1.45], "surface Si": [1.74]}, "height_over_the_clean_face's_outermost_heavy_atom_ang": 1.2, "binding_energy_eV": {"r²SCAN": 403.2, "HSE06": 403.16, "PBEsol": 403.28}, "shifts": [{"from": "free SiMe2(NMe2)2's N bonded to 2 C and Si", "eV": {"r²SCAN": -0.45, "HSE06": -0.52, "PBEsol": -0.53}, "initial-state_part_in_r²SCAN_eV": 1.52, "final-state_part_in_r²SCAN_eV": -1.97}], "in_r²SCAN": {"bader_charge_without_and_with_the_hole_e": [-1.54, -1.35], "species'_gain_of_bader_electrons_with_the_hole": 0.19, "correction_for_the_hole's_images_already_included_eV": 2.62}}, {"line": "C 1s", "atom": "C5", "which_is": "C in C4H12NSi, bonded to 3 H and Si", "atoms_like_it_with_itself": 2, "bond_lengths_ang": {"H": [1.09, 1.09, 1.09], "Si": [1.86]}, "height_over_the_clean_face's_outermost_heavy_atom_ang": 3.0, "binding_energy_eV": {"r²SCAN": 289.74, "HSE06": 289.71, "PBEsol": 289.68}, "shifts": [{"from": "free SiMe2(NMe2)2's C bonded to 3 H and Si", "eV": {"r²SCAN": 0.17, "HSE06": 0.12, "PBEsol": 0.05}, "initial-state_part_in_r²SCAN_eV": 1.78, "final-state_part_in_r²SCAN_eV": -1.61}], "in_r²SCAN": {"bader_charge_without_and_with_the_hole_e": [-0.69, -1.4], "species'_gain_of_bader_electrons_with_the_hole": 0.38, "range_of_the_like_atoms'_initial-state_shifts_from_this_one_eV": [0.0, 0.05], "correction_for_the_hole's_images_already_included_eV": 2.92}}, {"line": "C 1s", "atom": "C6", "which_is": "C in C2H6N, bonded to 3 H and N", "atoms_like_it_with_itself": 2, "bond_lengths_ang": {"H": [1.09, 1.1, 1.1], "N": [1.45]}, "height_over_the_clean_face's_outermost_heavy_atom_ang": 1.5, "binding_energy_eV": {"r²SCAN": 290.36, "HSE06": 290.33, "PBEsol": 290.27}, "shifts": [{"from": "free SiMe2(NMe2)2's C bonded to 3 H and N", "eV": {"r²SCAN": -0.67, "HSE06": -0.72, "PBEsol": -0.75}, "initial-state_part_in_r²SCAN_eV": 1.08, "final-state_part_in_r²SCAN_eV": -1.75}], "in_r²SCAN": {"bader_charge_without_and_with_the_hole_e": [0.36, -0.79], "species'_gain_of_bader_electrons_with_the_hole": 0.15, "range_of_the_like_atoms'_initial-state_shifts_from_this_one_eV": [0.0, 0.2], "correction_for_the_hole's_images_already_included_eV": 2.68}}, {"line": "Ge 3d5/2", "atom": "Ge7", "which_is": "surface Ge bonded to 3 Si, and to Si of the species", "atoms_like_it_with_itself": 1, "bond_lengths_ang": {"Si": [2.4, 2.46, 2.46], "species Si": [2.42]}, "height_over_the_clean_face's_outermost_heavy_atom_ang": -0.4, "binding_energy_eV": {"r²SCAN": 34.04, "HSE06": 34.1, "PBEsol": 34.04}, "shifts": [{"from": "the substrate's own line", "eV": {"r²SCAN": 0.12, "HSE06": 0.16, "PBEsol": 0.11}, "initial-state_part_in_r²SCAN_eV": 0.04, "final-state_part_in_r²SCAN_eV": 0.08}], "in_r²SCAN": {"bader_charge_without_and_with_the_hole_e": [-0.4, -1.1], "correction_for_the_hole's_images_already_included_eV": 2.41}}, {"line": "Si 2p3/2", "atom": "Si8", "which_is": "surface Si bonded to 3 Ge, and to N of the species", "atoms_like_it_with_itself": 1, "bond_lengths_ang": {"Ge": [2.38, 2.42, 2.46], "species N": [1.74]}, "height_over_the_clean_face's_outermost_heavy_atom_ang": -0.4, "binding_energy_eV": {"r²SCAN": 104.67, "HSE06": 104.7, "PBEsol": 104.7}, "shifts": [{"from": "the substrate's own line", "eV": {"r²SCAN": 0.46, "HSE06": 0.47, "PBEsol": 0.4}, "initial-state_part_in_r²SCAN_eV": 0.23, "final-state_part_in_r²SCAN_eV": 0.23}], "in_r²SCAN": {"bader_charge_without_and_with_the_hole_e": [1.11, 0.35], "correction_for_the_hole's_images_already_included_eV": 2.4}}, {"line": "Si 2p3/2", "atom": "Si9", "which_is": "surface Si bonded to 2 Si and Ge, and to N of the species", "atoms_like_it_with_itself": 1, "bond_lengths_ang": {"Si": [2.33, 2.4], "Ge": [2.51], "species N": [1.96]}, "height_over_the_clean_face's_outermost_heavy_atom_ang": -0.6, "binding_energy_eV": {"r²SCAN": 104.74, "HSE06": 104.8, "PBEsol": 104.78}, "shifts": [{"from": "the substrate's own line", "eV": {"r²SCAN": 0.53, "HSE06": 0.58, "PBEsol": 0.49}, "initial-state_part_in_r²SCAN_eV": 0.37, "final-state_part_in_r²SCAN_eV": 0.16}], "in_r²SCAN": {"bader_charge_without_and_with_the_hole_e": [0.44, -0.44], "correction_for_the_hole's_images_already_included_eV": 2.38}}], "agreement_of_the_functionals": {"shifts_whose_sign_they_agree_on": 7, "shifts_whose_sign_they_disagree_on": 0, "other_shifts_within_0.1_eV_of_zero_in_one_or_more": 3, "their_mean_span": "0.10 eV, or 18% of the shifts' mean size"}, "clean_face's_top_atoms'_binding_energies_in_r²SCAN_eV": ["Ge bonded to Si and 2 Ge, 0.0 Å deep: 33.40", "Si bonded to 3 Ge, 0.9 Å deep: 104.36", "Ge bonded to 2 Si and Ge, 0.0 Å deep: 33.38", "Ge bonded to 3 Si, 0.1 Å deep: 33.32", "Si bonded to Si and 2 Ge, 0.9 Å deep: 104.31", "Si bonded to 2 Si and Ge, 0.9 Å deep: 104.28", "Ge bonded to Si and 3 Ge, 1.5 Å deep: 33.81", "Si bonded to Si and 3 Ge, 1.6 Å deep: 104.17"], "structure": {"about": "In Å, with z along the outward normal. The atoms with lines are numbered, and the rest of the species and the slab's nearest atoms follow.", "cell_ang": [[11.067, 0.0, 0.0], [0.0, 11.067, 0.0], [0.0, 0.0, 24.0]], "atoms": ["Si1 0.00 0.00 0.00", "N2 1.32 1.37 -0.40", "C3 0.63 2.68 -0.57", "N4 1.82 -3.59 -0.26", "C5 0.67 -0.89 1.49", "C6 3.17 -4.01 0.07", "Ge7 -0.32 -1.46 -1.90", "Si8 1.36 -3.25 -1.90", "Si9 2.31 1.07 -2.07", "C -1.57 0.90 0.46", "H -2.31 0.14 0.71", "H -1.46 1.56 1.33", "H -1.98 1.49 -0.36", "H 0.84 -0.23 2.34", "H 1.59 -1.43 1.26", "H -0.07 -1.63 1.78", "C 2.29 1.54 0.72", "H 1.37 3.45 -0.78", "H -0.06 2.62 -1.42", "H 0.07 2.95 0.32", "H 2.84 0.62 0.89", "H 1.77 1.83 1.63", "H 3.00 2.33 0.45", "C 0.85 -4.15 0.65", "H -0.16 -3.80 0.41", "H 1.08 -3.86 1.68", "H 0.83 -5.25 0.61", "H 3.90 -3.58 -0.62", "H 3.29 -5.10 0.05", "H 3.43 -3.67 1.08", "Si 0.53 0.25 -3.35", "Ge 3.15 -2.24 -3.11", "Si 3.23 3.04 -3.07", "Ge 0.30 -5.08 -3.09", "Si -2.28 -2.36 -3.09", "Ge 4.12 -0.57 -1.52", "Ge -1.49 5.06 -1.54", "Ge -2.39 3.26 -3.04", "Ge -6.14 3.97 -1.51", "Ge -0.97 1.77 -4.43", "Si -4.50 2.40 -2.38", "Si 4.51 1.76 -4.60", "Ge 1.85 -1.05 -4.78", "Ge -5.22 5.77 -3.00", "Si -0.98 -3.72 -4.60"]}, "run_times": ["the ground state of a slab in VASP, in PBEsol and then r²SCAN, with its answer to a field (99 atoms): 1,045 s on 16 vCPUs (AMD EPYC).", "the ground state of a slab in VASP, in PBEsol and then r²SCAN and then HSE06 (99 atoms): 1,537 s on 16 vCPUs (AMD EPYC).", "a core hole of a slab in VASP, in PBEsol and then r²SCAN, 9 runs (99 atoms): 356 to 715 s each on 16 vCPUs (AMD EPYC, Intel Xeon).", "a core hole of a slab in VASP, in PBEsol and then r²SCAN and then HSE06, 9 runs (99 atoms): 737 to 1,447 s each on 16 vCPUs (AMD EPYC, Intel Xeon)."]}